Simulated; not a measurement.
{"formula": "Ti2Fe2IrPdAl2", "space_group": "P-4m2", "property": "magnetic ground state among collinear orders", "method": {"name": "r²SCAN", "program": "dft", "known_error": "On metals of V to Ni other than oxides and halides in our tests, it told rightly whether a magnet has a net moment or is an antiferromagnet in 82 of 96, made strong magnets' net moments 14% too large on average, and gave moments to 13 of 22 that have no magnetic order. Its competing phases and elements may have used any of our builds. Put on one zero, their energies agreed within 0.13 meV per atom in nine of ten, but about one magnetic run in fifty ended in another state."}, "notes": ["The moments are spins alone, and a site's is that within a sphere whose radius is about 0.4 of its atom's shortest bond.", "A label such as Fe1 counts that element's sites, in the structure's order.", "The values with spin–orbit coupling rest on a further run, with no atom moved and the spins started along c. All the others leave it out.", "r²SCAN puts the magnetic metals Cr, Fe and Co too low in energy beside many of their compounds, so one that has been made can seem unstable, most of all where that element is among its competing phases.", "Plain r²SCAN's moments in the antiferromagnetic metals that we tested were about right where the measured ones are large, but 1 to 2 μB too high where those are about 2 μB or less. Plain r²SCAN also gives moments, small or large, to many metals that have no magnetic order."], "caution": "Some of these results are doubtful; see the notes after them.", "values": {"magnetic_order": "antiferromagnetic", "kind_of_order_is_decided_in_this_method": true, "net_moment_μB_per_formula_unit": 0.0, "site_moments_μB": {"Fe1": [1.28, -1.28], "Fe2": [1.49, -1.49], "Pd": [0.06, -0.06]}, "with_spin_orbit": {"sizes_of_spin_moments_μB": {"Fe": {"from": 1.35, "to": 1.46}}}, "without_it_on_the_same_k_points": {"sizes_of_spin_moments_μB": {"Fe": {"from": 1.34, "to": 1.46}}}, "list_of_orders": [{"order": "the ground state's order (spins opposed in all of the Fe1–Fe1 pairs at 4.23 Å, all of the Fe2–Fe2 pairs at 4.23 Å, half of the Fe1–Fe2 pairs at 4.24 Å, none of the Fe1–Fe1 pairs at 5.99 Å and none of the Fe2–Fe2 pairs at 5.99 Å)", "energy_meV_per_magnetic_atom": -29}, {"order": "spins opposed in none of the Fe1–Fe1 pairs at 4.23 Å, none of the Fe2–Fe2 pairs at 4.23 Å, all of the Fe1–Fe2 pairs at 4.24 Å, none of the Fe1–Fe1 pairs at 5.99 Å and none of the Fe2–Fe2 pairs at 5.99 Å", "energy_meV_per_magnetic_atom": -19.4}, {"order": "spins opposed in all of the Fe1–Fe1 pairs at 4.23 Å, all of the Fe2–Fe2 pairs at 4.23 Å, half of the Fe1–Fe2 pairs at 4.24 Å, 1/3 of the Fe1–Fe1 pairs at 5.99 Å and 1/3 of the Fe2–Fe2 pairs at 5.99 Å", "energy_meV_per_magnetic_atom": -8.0}, {"order": "parallel spins (0.8 to 1.1 μB on Fe)", "energy_meV_per_magnetic_atom": 0}]}, "structure": {"cell": {"a": 4.239, "c": 6.007}, "sites": [["Ti", "2g", 0, 0.5, 0.2453], ["Fe", "1a", 0, 0, 0], ["Fe", "1c", 0.5, 0.5, 0.5], ["Ir", "1b", 0.5, 0.5, 0], ["Pd", "1d", 0, 0, 0.5], ["Al", "2g", 0, 0.5, 0.7497]], "relaxed_in": "r²SCAN", "starting_structure": "a calculated one from the Open Quantum Materials Database"}, "ground_state": {"method": "r²SCAN", "program": "dft", "energy_above_hull_meV_per_atom": 46}, "notes_on_the_results": {"notes": ["By their coarse meshes of k-points, the list's energies can be several meV off.", "Spins are opposed in all of the Fe1–Fe1 pairs at 4.24 Å and in all of the Fe2–Fe2 pairs at 4.24 Å. The spins form alternating (110) layers, 3.0 Å apart.", "This is the lowest state found from 15 collinear starts. The list's distances and energies, per Fe, are from rougher runs with fewer k-points, on the structure relaxed from parallel spins. With the two compared states relaxed and with the full k-points, this state lies 29 meV per Fe below parallel spins. The list leaves out further states, from −0.7 up.", "In its magnetic order, a distortion strains the crystal by up to 0.2%, which is averaged out in the structure that is given."]}}